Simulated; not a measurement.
{"formula": "SrSnIrO6", "space_group": "P-31c", "property": "band gap", "method": {"name": "HSE06, without phonons or spin–orbit coupling", "program": "dft", "known_error": "In our one test on a magnet of a 4d or 5d metal HSE06's gap was about 2 eV wider than the measured one, and in 44 magnetic insulators of 3d metals it missed by 0.7 eV on average."}, "notes": ["Whether the gap is direct is judged in the zone of the magnetic cell, which is twice as large as the crystal's primitive cell and folds its bands.", "Spin–orbit coupling, which is left out, may change this gap.", "The remaining notes are on the crystal's structure and ground state.", "The magnetic orders were compared without spin–orbit coupling, which is strong on Ir, and can change which is lowest.", "r²SCAN can choose the wrong magnetic order, or give one to a crystal that really has none."], "caution": "The crystal's structure or ground state is in some doubt; see the notes after the results.", "values": {"band_gap_eV": 1.86, "gap_type": "indirect", "least_direct_gap_eV": 2.02, "band_gap_with_spin_orbit_eV": null}, "structure": {"cell": {"a": 5.324, "c": 10.636}, "sites": [["Sr", "2b", 0, 0, 0], ["Sn", "2c", "1/3", "2/3", 0.25], ["Ir", "2d", "2/3", "1/3", 0.25], ["O", "12i", 0.0195, 0.3833, 0.6477]], "relaxed_in": "r²SCAN", "starting_structure": "a calculated one from the Alexandria database"}, "ground_state": {"method": "r²SCAN", "program": "dft", "energy_above_hull_meV_per_atom": 29, "band_gap_eV": 0.66, "band_gap_with_spin_orbit_eV": 0.64, "magnetic_order": "antiferromagnetic", "kind_of_order_is_decided_in_this_method": false}, "notes_on_the_results": {"notes": ["HSE06 with spin–orbit coupling isn't set up here for magnets. The change that the coupling makes in r²SCAN would leave a gap of 1.84 eV, but what it does to this partly filled shell there needn't hold in HSE06.", "The remaining notes are on the crystal's structure and ground state.", "The magnetic order is undecided, since the states that were compared may fill their orbitals differently."]}, "run_times": {"this_property": ["HSE06 single point with band energies (36 atoms, 16 k-points, bands at 5 k-points, spin-polarised): 72 s on 32 vCPUs (AMD EPYC)."]}}